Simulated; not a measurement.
{"fragment": "Al(C2H5)", "formula": "AlC2H5", "face": "RuAl(100)", "about": "Part of a network of reactions for the thermal atomic layer deposition of RuAl on itself. The slab was cut from the crystal at rev-vdW-DF2's lattice (a = 2.993 Å), and is 8.8 Å thick, with its lowest 57% of atoms held and Al outermost. In rev-vdW-DF2 it had the lowest surface energy of 8 endings of 5 low-index faces that aren't polar, each in its smallest cell, at chemical potentials midway between those of the film's equilibria with its two neighbouring solids. In rev-vdW-DF2's tests of this slab with Cl, CO and an adatom, a finer k-mesh than the energies' moved an energy of adsorption by up to 0.02 eV (0.9%), a wider cell (where the site was the same) by 0.02 eV (0.9%), and more held layers by 0.02 eV (1.2%), where the percentages are of those energies' mean size.", "method": "Plane-wave PAW DFT. rev-vdW-DF2 made the structures and vibrations, from starts that learned potentials proposed, and r²SCAN+rVV10, optB88-vdW and RPBE are single points on those structures. optB88-vdW is close kin to rev-vdW-DF2, so their agreement shows little, and RPBE has no dispersion, so it binds large fragments too weakly. A star marks what is adsorbed. Each fragment is alone in its cell on a clean face, where a film that grows is crowded and rough. Energies are electronic, with no zero-point energy unless they say so. The slab is Al48Ru36, with its lowest 48 atoms held, in a cell of 1.07 nm² by 27.5 Å, with a dipole correction. Its k-mesh is 2×2 shifted for structures and 3×3 for energies, which are extrapolated from a Gaussian smearing of 0.2 eV. Each energy had a search for lower electronic states. rev-vdW-DF2's also tested for a magnet, and the other methods have spin only where it found one. Free molecules and solids were relaxed in rev-vdW-DF2 too, in cells and meshes of their own, and each method has one cutoff for them and the slab. Atoms count as bonded within 1.22 times the sum of their covalent radii plus 0.1 Å, and hollows of different stacking aren't told apart. Wavenumbers are with the slab held still, so by the reduced mass the stretch of a bond to one of its atoms is too low, by up to about half where that atom is much the lighter.", "search": "The learned potential PET-MAD relaxed 112 starts, which were made by docking it at random sites. It then tried 64 changes to the lowest. Another learned potential relaxed 144 more starts. DFT relaxed 5 of the proposed structures.", "known_errors": ["Against 9 binding energies of H, O and small molecules on Ru, Rh and Ir, derived from measurements, the mean absolute error was 0.33 eV (29% of the mean size) in rev-vdW-DF2, 0.49 (43%) in r²SCAN+rVV10, 0.33 (29%) in optB88-vdW and 0.29 (25%) in RPBE. In rev-vdW-DF2, all of them were too strong. RPBE's error is mostly that of NH₃ and two alkanes, which it binds too weakly or not at all. In rev-vdW-DF2, 7 differences between them of over 0.2 eV (0.61 on average) were 25% off, and 100% had the right sign. So rev-vdW-DF2 missed our pass mark (0.2 eV and 25%, with differences under 50% off and 85% right in sign). Trends between faces are barely tested. No measured case had a halogen, a precursor or a large ligand, or was on Mo or a compound.", "In all 26 whole reactions that were checked against tabulated enthalpies (of metal halides, carbonyls and RuO₄), all four methods put the way from the gaseous precursor to the film too far uphill, by a mean 1.6 to 1.9 eV a molecule (47% to 57% of the mean size). Their spread doesn't show this error, and how it's shared among the steps is unknown.", "A random 75 early fragments were searched again, about three times as hard and from another seed. In rev-vdW-DF2 that found a state over 0.1 eV lower (3% of a mean formation energy) in 6 of them, by at most 0.8 eV. The larger ones among them had had about 50 to 65 starts on PET-MAD, where later ones have 112."], "formation_energy_eV": {"reaction": "Al(solid) + 2 CH4(g) → Al(C2H5)* + 1.5 H2(g)", "rev-vdW-DF2": 1.75, "r²SCAN+rVV10": 2.08, "optB88-vdW": 1.65, "RPBE": 2.33, "range": "0.68 eV, 35% of their mean size (0.43 eV without RPBE)", "signs": "agree"}, "in_rev-vdW-DF2": {"bonded": "Al to 4 Al and 1 Ru; C to 1 Al", "bonds_to_the_slab_Å": {"Al1–Al(s)": [2.67, 2.71, 2.76, 2.83], "Al1–Ru(s)": [3.13], "C2–Al(s)": [2.32]}, "own_bonds_Å": {"Al1–C2": 2.16, "C2–H3": 1.11, "C2–H4": 1.12, "C2–C5": 1.53, "C5–H6": 1.1, "C5–H7": 1.1, "C5–H8": 1.1}, "bader_charge_e": -0.56, "bader_charges_e": {"Al1": 0.33, "C2": -0.81, "H3": 0.01, "H4": -0.06, "C5": 0.02, "H6": -0.01, "H7": -0.01, "H8": -0.03}, "work_function_eV": {"clean": 3.36, "with_it": 3.65}, "d_band_centre_of_the_bonded_atoms_when_clean_eV": -1.24, "largest_move_of_a_slab_atom_Å": 0.14, "wavenumbers_cm-1": "60 67 123 133 158 176 207 269 403 493 867 938 978 1164 1192 1353 1368 1430 1435 2761 2908 2916 2964 2983", "poses_and_their_eV_above_it_on_the_structures_mesh": [["Al to 4 Al and 1 Ru; C to 1 Al", 0.0], ["Al to 4 Al", 0.11]], "structure_Å": "Al1 0.00 0.00 1.83; C2 -2.05 -0.22 2.46; H3 -1.94 0.65 3.13; H4 -3.05 -0.01 2.02; C5 -2.18 -1.52 3.28; H6 -1.28 -1.72 3.87; H7 -3.04 -1.49 3.96; H8 -2.30 -2.39 2.61; Ru(s) -0.03 0.11 -1.29; Al(s) -2.09 -0.28 0.14; Al(s) -0.39 2.18 0.06; Al(s) 2.04 0.53 0.06; Al(s) 0.46 -1.98 0.10"}, "run_times": ["a search for a fragment's poses with the learned potential PET-MAD (92 atoms): 488 s on 16 vCPUs (AMD EPYC).", "relaxations with a learned potential, and not DFT (92 atoms): 20 s on one shared H100.", "rev-vdW-DF2 relaxation of a slab, 6 runs (84 to 92 atoms): 28 to 390 s each on 16 vCPUs (AMD EPYC).", "rev-vdW-DF2 single point on a slab, with a search for lower electronic states, 3 runs (84 to 92 atoms): 16 to 335 s each on 16 vCPUs (AMD EPYC).", "r²SCAN+rVV10 single point on a slab, with a search for lower electronic states, 2 runs (84 to 92 atoms): 105 to 163 s each on 16 vCPUs (AMD EPYC).", "optB88-vdW single point on a slab, with a search for lower electronic states, 2 runs (84 to 92 atoms): 30 to 78 s each on 16 vCPUs (AMD EPYC).", "RPBE single point on a slab, with a search for lower electronic states, 2 runs (84 to 92 atoms): 25 to 52 s each on 16 vCPUs (AMD EPYC).", "rev-vdW-DF2 force constants of an adsorbate by finite differences in the DFT code, 2 runs (92 atoms): 376 to 442 s each on 16 vCPUs (AMD EPYC)."]}